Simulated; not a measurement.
{"material": "amorphous SiO₂/largely crystalline HfO₂ with an oxide layer of 75% Al and 25% W", "family": "dipole layers between amorphous silica and largely crystalline hafnia", "design": {"dopant": "W", "codopant": "Al", "share": 75}, "added_cations_1e14_per_cm2": {"Al": 5.44, "W": 1.81}, "method": "Learned potentials made this structure. NEP89 quenched the two films, and PET-MAD relaxed them, and then, with every mass set to 25 u, melted the middle of the stack at 5000 K, held it at 3200 K for 4.5 ps, cooled it to 1400 K in 9 ps and then to 100 K, and relaxed it. r²SCAN at 500 eV (PAW, Γ point, dipole correction) then relaxed it for up to 12 steps, towards 0.12 eV/Å. Atoms tagged 0 stayed where the potentials put them, and those tagged 2 moved as one body. The undoped stacks' and crystalline oxides' values were calculated beforehand in the DFT code, with the same PAW files. A threshold shift is the vacuum step of a blank, which is the same stack with a layer of HfO₂, less this stack's.", "check_against_measurements": "This method missed its check: for six elements, differences between mean shifts were 0.32 V off, where 0.25 was allowed and predicting no change gives 0.44. That supports a large change's direction, and not its size. The other quantities are unchecked. Measured with Al alone, in other stacks: +40 mV for each 10¹⁴/cm² (Suarez-Segovia et al., IEEE Electron Device Letters), and +0.12 V for 0.56 nm of its oxide (Zheng et al., IEEE Transactions on Electron Devices, 2022). No measured shift was compared for W.", "limits": "There is no silicon channel, gate metal or fixed charge, and the layer was put at the interface by hand. The potentials have no explicit long-range electrostatics. PET-MAD's energies favour large dipoles more than r²SCAN's do, so it probably exaggerates differences between layers. The slab's free faces can set its gap. The melt's height is fixed by an assumed volume for each oxide, which the added thickness mostly repeats.", "note": "This is one small glass. Its step scatters from glass to glass by 0.6 to 1.2 V, depending on the layer, so only the mean of many is a prediction. A state's shares are as the DFT code divides it among the atoms, and another division would give other shares.", "zero_of_the_shifts": "The blank only adds HfO₂ to HfO₂, which should shift nothing, yet its vacuum step lies 0.26 ± 0.05 V from that of the stack with no layer, for an unknown cause. So the zero of these shifts is unsure by about that much, and those from the blank were mostly more negative than the measured ones.", "threshold_shift_of_all_cells_V": {"mean": 0.065, "standard_error": 0.077, "cells": 125, "mean_from_the_stack_with_no_layer": 0.329}, "r2SCAN": {"vacuum_step_hafnia_less_silica_eV": -1.512, "slab_gap_eV": 4.12, "highest_filled_state_shares": {"Si": 0.03, "O": 0.96, "Hf": 0.01, "Al": 0.0, "W": 0.0}, "lowest_empty_state_shares": {"Si": 0.0, "O": 0.39, "Hf": 0.61, "Al": 0.0, "W": 0.0}, "threshold_shift_V": -0.58, "largest_force_left_eV_per_angstrom": 0.095, "dopants": {"Al": {"effective_coordination_number": 4.43, "oxygen_bond_angstrom": 1.827, "share_of_its_oxygens_on_Si": 0.17, "share_of_its_oxygens_on_Hf": 0.5}, "W": {"effective_coordination_number": 4.23, "oxygen_bond_angstrom": 1.807, "share_of_its_oxygens_on_Si": 0.22, "share_of_its_oxygens_on_Hf": 0.22}}, "Si_O_Si_bridges": 46, "oxygens_on_one_Si": 4, "O_O_bonds": 0}, "structure_from_the_learned_potentials": {"cell_angstrom": [10.5, 10.5, 29.0], "elements": "Si O Si Si Si O O O O Si O O Si O O O O O Si O O Si O O Si Si O Si O Si O O O O Si O O Si O Si O O O Si Si O Si Si Si O Si O O O Si O O O O O O O O Si O O O O O Si O O O Hf Hf Hf Hf Hf Hf O Hf O Hf O O O O O Hf Hf O O O O Hf O O O Hf O O O O O Hf O O O O Hf Hf Hf Hf O O O O O O O O Hf O Hf O O O Hf O O O O Hf O O O O Hf O Hf O O Hf O Al O Al O O O W O Al Al W O O O O O O O Al O Al O O", "tags": "11110110001110111110001100100110001001000111100100111100011001000011011112122121111121212221122221111212121121221211221111211221112211222222122211111111111111111111111", "positions_angstrom": [[10.336, 8.788, 11.266], [9.366, 9.95, 11.849], [6.77, 7.884, 12.209], [2.284, 7.162, 9.52], [8.864, 7.868, 6.375], [10.279, 2.014, 11.81], [1.4, 6.033, 10.291], [5.533, 2.681, 6.713], [7.373, 4.471, 6.073], [2.384, 2.802, 8.928], [3.163, 10.014, 12.627], [9.187, 3.787, 10.275], [5.443, 4.978, 11.858], [10.433, 10.126, 8.603], [3.811, 9.963, 10.093], [8.761, 1.106, 9.843], [2.806, 7.881, 10.902], [3.4, 1.901, 9.766], [8.19, 7.536, 9.499], [9.747, 3.645, 5.424], [7.304, 3.575, 8.517], [9.928, 2.061, 5.804], [6.32, 6.305, 12.248], [1.155, 9.72, 10.943], [4.35, 5.27, 8.832], [6.373, 3.944, 7.223], [4.237, 4.883, 12.9], [0.784, 9.171, 7.591], [3.167, 4.187, 8.713], [1.068, 6.108, 11.937], [0.373, 4.625, 12.059], [6.188, 0.344, 5.694], [8.029, 0.079, 7.539], [1.421, 7.861, 8.277], [0.057, 3.418, 11.034], [2.064, 2.247, 7.465], [4.922, 0.519, 8.046], [6.25, 1.899, 11.952], [10.311, 8.581, 6.454], [8.949, 4.845, 6.205], [3.718, 6.763, 8.912], [2.155, 6.162, 13.113], [7.894, 8.232, 13.294], [8.505, 4.539, 9.061], [4.538, 0.792, 9.588], [1.906, 10.106, 6.908], [2.13, 1.106, 6.332], [9.092, 0.986, 11.43], [5.07, 1.144, 6.546], [5.334, 5.141, 7.564], [4.625, 10.044, 13.301], [5.504, 8.892, 12.608], [5.761, 1.242, 10.553], [7.97, 5.942, 9.641], [7.746, 10.481, 5.933], [3.649, 1.097, 5.748], [9.071, 6.394, 5.7], [5.083, 5.033, 10.269], [6.191, 3.5, 12.019], [9.815, 1.931, 7.433], [0.899, 1.515, 5.333], [7.333, 0.12, 14.893], [9.45, 4.824, 7.762], [9.256, 0.728, 8.372], [8.181, 7.773, 7.86], [7.981, 8.925, 5.494], [5.351, 1.101, 13.156], [7.768, 1.431, 12.264], [8.751, 1.072, 5.216], [2.732, 9.452, 11.173], [7.147, 8.174, 10.602], [1.116, 3.074, 9.863], [9.458, 3.046, 14.432], [7.065, 9.058, 23.354], [5.308, 7.65, 18.394], [8.815, 6.474, 22.256], [5.312, 1.222, 22.253], [3.643, 5.034, 19.637], [5.313, 6.472, 22.257], [6.962, 6.423, 18.041], [6.985, 4.939, 19.523], [7.163, 1.367, 18.366], [9.114, 2.201, 18.441], [5.363, 0.95, 20.124], [1.812, 10.353, 23.724], [0.102, 6.696, 18.097], [0.068, 5.065, 21.776], [1.769, 5.738, 20.106], [0.064, 9.061, 23.355], [1.813, 6.472, 22.26], [0.06, 10.315, 21.771], [1.863, 0.918, 20.137], [10.38, 5.787, 14.948], [3.562, 10.31, 21.769], [0.064, 3.809, 23.357], [7.065, 2.335, 21.965], [1.811, 2.659, 23.781], [5.334, 6.292, 20.081], [8.603, 7.639, 17.87], [3.641, 0.838, 18.335], [8.742, 6.258, 20.06], [8.815, 7.91, 23.782], [0.889, 9.069, 16.684], [5.313, 10.351, 23.726], [7.093, 10.254, 19.596], [0.065, 7.591, 21.965], [9.798, 10.491, 14.727], [6.356, 3.866, 17.633], [8.812, 10.351, 23.73], [3.51, 9.942, 19.731], [8.815, 1.223, 22.255], [3.564, 9.058, 23.354], [0.16, 9.928, 19.772], [1.813, 7.912, 23.784], [8.594, 3.766, 19.633], [8.978, 8.978, 19.372], [7.066, 10.308, 21.77], [3.563, 7.585, 21.968], [5.217, 8.912, 19.927], [1.828, 8.801, 19.44], [6.858, 8.978, 18.028], [5.277, 2.295, 18.462], [0.063, 2.343, 21.962], [1.899, 1.952, 18.292], [7.638, 5.18, 15.332], [7.065, 7.585, 21.966], [8.811, 5.101, 23.727], [1.909, 7.609, 17.389], [8.916, 0.915, 20.132], [0.199, 7.494, 12.178], [5.314, 2.659, 23.779], [3.56, 5.058, 21.774], [10.384, 5.14, 19.502], [5.355, 3.747, 19.94], [7.061, 5.059, 21.771], [3.563, 2.336, 21.966], [5.312, 5.1, 23.729], [3.562, 3.807, 23.357], [8.815, 2.66, 23.783], [1.811, 1.224, 22.252], [4.789, 4.89, 15.433], [5.314, 7.91, 23.78], [7.064, 3.807, 23.355], [1.813, 5.102, 23.736], [3.658, 0.142, 16.546], [3.6, 6.479, 18.231], [8.463, 9.226, 14.647], [2.63, 6.637, 15.736], [9.486, 4.231, 17.221], [1.983, 0.969, 16.422], [3.203, 5.338, 14.519], [9.361, 1.55, 16.554], [5.893, 1.102, 15.082], [8.58, 1.504, 14.966], [9.324, 4.541, 15.44], [4.918, 1.485, 16.489], [2.256, 3.977, 14.899], [0.184, 0.658, 18.224], [9.633, 8.087, 9.978], [3.304, 3.417, 18.442], [4.498, 10.144, 14.916], [0.506, 3.22, 18.966], [6.306, 4.11, 15.862], [6.9, 2.578, 15.11], [0.269, 0.203, 16.264], [3.764, 8.989, 17.497], [8.674, 8.245, 16.083]]}, "structure_after_r2SCAN": {"cell_angstrom": [10.5, 10.5, 29.0], "elements": "Si O Si Si Si O O O O Si O O Si O O O O O Si O O Si O O Si Si O Si O Si O O O O Si O O Si O Si O O O Si Si O Si Si Si O Si O O O Si O O O O O O O O Si O O O O O Si O O O Hf Hf Hf Hf Hf Hf O Hf O Hf O O O O O Hf Hf O O O O Hf O O O Hf O O O O O Hf O O O O Hf Hf Hf Hf O O O O O O O O Hf O Hf O O O Hf O O O O Hf O O O O Hf O Hf O O Hf O Al O Al O O O W O Al Al W O O O O O O O Al O Al O O", "tags": "11110110001110111110001100100110001001000111100100111100011001000011011112122121111121212221122221111212121121221211221111211221112211222222122211111111111111111111111", "positions_angstrom": [[10.295, 8.716, 11.247], [9.302, 9.871, 11.79], [6.693, 7.741, 12.086], [2.266, 7.131, 9.495], [8.864, 7.868, 6.375], [10.29, 1.921, 11.768], [1.359, 5.999, 10.23], [5.533, 2.681, 6.713], [7.373, 4.471, 6.073], [2.384, 2.802, 8.928], [3.108, 9.961, 12.567], [9.182, 3.715, 10.254], [5.429, 4.829, 11.789], [10.433, 10.126, 8.603], [3.707, 9.95, 10.021], [8.722, 1.087, 9.832], [2.763, 7.844, 10.884], [3.428, 1.922, 9.769], [8.171, 7.484, 9.467], [9.747, 3.645, 5.424], [7.304, 3.575, 8.517], [9.928, 2.061, 5.804], [6.256, 6.17, 12.203], [1.09, 9.671, 10.913], [4.35, 5.27, 8.832], [6.373, 3.944, 7.223], [4.17, 4.647, 12.746], [0.784, 9.171, 7.591], [3.167, 4.187, 8.713], [1.041, 6.045, 11.874], [0.346, 4.567, 12.019], [6.188, 0.344, 5.694], [8.029, 0.079, 7.539], [1.421, 7.861, 8.277], [0.045, 3.344, 11.017], [2.064, 2.247, 7.465], [4.922, 0.519, 8.046], [6.251, 1.777, 11.917], [10.311, 8.581, 6.454], [8.949, 4.845, 6.205], [3.718, 6.763, 8.912], [2.201, 6.076, 12.968], [7.847, 8.077, 13.126], [8.518, 4.505, 9.056], [4.507, 0.76, 9.573], [1.906, 10.106, 6.908], [2.13, 1.106, 6.332], [9.087, 0.914, 11.399], [5.07, 1.144, 6.546], [5.334, 5.141, 7.564], [4.588, 9.888, 13.178], [5.417, 8.736, 12.454], [5.77, 1.11, 10.526], [7.99, 5.896, 9.652], [7.746, 10.481, 5.933], [3.649, 1.097, 5.748], [9.071, 6.394, 5.7], [5.124, 4.953, 10.21], [6.207, 3.374, 11.955], [9.815, 1.931, 7.433], [0.899, 1.515, 5.333], [7.304, -0.082, 14.755], [9.45, 4.824, 7.762], [9.256, 0.728, 8.372], [8.181, 7.773, 7.86], [7.981, 8.925, 5.494], [5.328, 0.937, 13.068], [7.776, 1.338, 12.28], [8.751, 1.072, 5.216], [2.663, 9.414, 11.116], [7.055, 8.087, 10.501], [1.109, 3.028, 9.852], [9.394, 2.893, 14.195], [6.97, 8.708, 23.046], [5.217, 7.345, 18.105], [8.72, 6.124, 21.947], [5.218, 0.872, 21.944], [3.542, 4.745, 19.336], [5.218, 6.121, 21.948], [6.858, 6.124, 17.736], [6.898, 4.636, 19.223], [7.064, 1.043, 18.067], [8.998, 1.906, 18.173], [5.267, 0.626, 19.826], [1.717, 10.003, 23.415], [0.013, 6.448, 17.834], [-0.027, 4.715, 21.468], [1.665, 5.416, 19.802], [-0.03, 8.71, 23.047], [1.718, 6.122, 21.951], [-0.034, 9.964, 21.463], [1.759, 0.598, 19.833], [10.292, 5.632, 14.726], [3.467, 9.96, 21.46], [-0.031, 3.458, 23.049], [6.97, 1.985, 21.657], [1.717, 2.309, 23.472], [5.252, 5.979, 19.778], [8.504, 7.334, 17.605], [3.552, 0.575, 18.07], [8.637, 5.946, 19.74], [8.72, 7.559, 23.474], [0.824, 8.833, 16.421], [5.218, 10.0, 23.417], [7.004, 9.929, 19.292], [-0.03, 7.241, 21.656], [9.756, 10.292, 14.477], [6.335, 3.566, 17.394], [8.717, 10.001, 23.421], [3.438, 9.632, 19.42], [8.72, 0.873, 21.946], [3.469, 8.708, 23.045], [0.069, 9.625, 19.459], [1.719, 7.562, 23.475], [8.503, 3.452, 19.377], [8.88, 8.672, 19.092], [6.971, 9.958, 21.461], [3.468, 7.234, 21.659], [5.138, 8.596, 19.647], [1.739, 8.499, 19.152], [6.764, 8.676, 17.734], [5.188, 2.013, 18.219], [-0.032, 1.992, 21.654], [1.801, 1.676, 18.017], [7.544, 4.992, 15.076], [6.97, 7.235, 21.658], [8.716, 4.75, 23.418], [1.791, 7.367, 17.164], [8.831, 0.596, 19.829], [0.179, 7.427, 12.156], [5.219, 2.308, 23.471], [3.465, 4.708, 21.465], [10.28, 4.832, 19.175], [5.26, 3.446, 19.669], [6.966, 4.709, 21.463], [3.468, 1.985, 21.657], [5.217, 4.75, 23.421], [3.468, 3.457, 23.048], [8.72, 2.309, 23.474], [1.716, 0.874, 21.943], [4.72, 4.658, 15.27], [5.219, 7.56, 23.471], [6.969, 3.456, 23.046], [1.719, 4.752, 23.428], [3.585, -0.09, 16.308], [3.493, 6.22, 17.978], [8.427, 9.044, 14.468], [2.569, 6.401, 15.542], [9.382, 4.088, 17.005], [1.918, 0.726, 16.145], [3.141, 5.11, 14.352], [9.333, 1.384, 16.275], [5.877, 0.896, 14.942], [8.531, 1.33, 14.698], [9.24, 4.377, 15.212], [4.806, 1.311, 16.242], [2.152, 3.765, 14.663], [0.085, 0.37, 17.924], [9.605, 8.032, 9.958], [3.209, 3.133, 18.165], [4.501, 9.879, 14.785], [0.398, 2.924, 18.663], [6.254, 3.891, 15.643], [6.865, 2.371, 14.908], [0.214, -0.028, 16.002], [3.692, 8.746, 17.263], [8.648, 8.023, 15.86]]}, "run_times": ["melt and quench of 2 cells with the learned potential PET-MAD, 64 runs (167 atoms): 2,477 to 5,431 s each on 4 vCPUs (AMD EPYC, Intel Xeon).", "r²SCAN relaxation, 128 runs (167 atoms): 90 to 1,024 s each on 16 vCPUs (AMD EPYC, Intel Xeon).", "HSE06 single point, 4 runs (167 atoms): 403 to 511 s each on 16 vCPUs (AMD EPYC)."]}